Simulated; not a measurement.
{"formula": "Hf3Pd2PtAl3", "space_group": "P-6", "property": "optical response and colour of a metal", "method": {"name": "r²SCAN", "program": "dft", "known_error": "In our tests on 21 metals, its reflectance near 633 nm missed the measured one by 4 percentage points in the median, but by 19 to 28 in copper, TiN and AuAl₂, and in an earlier test by 38 in VN."}, "notes": ["The spectrum is that of independent particles, without local fields or spin–orbit coupling. The free electrons' damping isn't calculated, but taken as 0.1 eV. The transitions between bands are smeared by 0.1 eV, and their lifetimes, which would smooth peaks and dips, are left out.", "A reflectance is a flat surface's at normal incidence, and the colour is that of its mirror reflection in daylight. They and ε are means over polarisations. The film is free-standing and has that mean ε, and the sunlight is AM1.5G. The sphere is far smaller than the wavelength, and a value for a range is a mean over photon energy.", "The lowest plasmon is taken as the first energy at which ε₁ rises through zero with an ε₂ under 2, or under 5 if that zero is sharp. The strongest peak of energy loss can lie far higher. Over 8 eV ε₁ often grazes zero, so the plasmon can be many eV wide, and another zero could have counted. Its energy hasn't been tested against measurement."], "values": {"unscreened_plasma_energy_of_free_electrons_eV": 1.97, "least_unscreened_plasma_energy_over_polarisations_eV": 1.43, "polarisation_of_plasmon_and_onset": "along c", "lowest_plasmon_eV": 17.63, "interband_onset_eV": null, "reflectance_percent": {"450 nm": 54, "550 nm": 56, "633 nm": 55, "650 nm": 55}, "permittivity_at_633_nm": {"ε1": 4.5, "ε2": 25}, "interband_ε2": {"0.5 eV": 34, "0.75 eV": 32, "1 eV": 30, "1.25 eV": 30, "1.5 eV": 30, "2 eV": 25, "3 eV": 14, "5 eV": 11}, "colour_CIELAB": {"L*": 79, "a*": -2, "b*": 2, "C*": 3}, "sunlight_absorbed_by_an_opaque_piece_percent": 44, "daylight_through_a_10_nm_film_percent": 18, "width_of_hyperbolic_range_eV": 0.0, "absorption_of_a_small_sphere_in_water_um2_per_um3": {"400 to 700 nm": 13, "700 to 1350 nm": 3.7}, "mean_interband_ε2_from_800_to_2500_nm": 31}, "structure": {"cell": {"a": 7.126, "c": 7.082}, "sites": [["Hf", "3j", 0.0208, 0.4161, 0], ["Hf", "3k", 0.4191, 0.0244, 0.5], ["Pd", "1a", 0, 0, 0], ["Pd", "1b", 0, 0, 0.5], ["Pd", "2h", "1/3", "2/3", 0.2811], ["Pt", "2i", "2/3", "1/3", 0.2187], ["Al", "6l", 0.0015, 0.743, 0.2497]], "relaxed_in": "r²SCAN", "starting_structure": "a guess, made by putting other elements into another crystal's structure, and relaxing or resizing it with learned potentials"}, "ground_state": {"method": "r²SCAN", "program": "dft", "energy_above_hull_meV_per_atom": 0, "magnetic_order": "none"}, "notes_on_the_results": {"notes": ["The free electrons' plasma energy is 1.97 eV (1.4 across c and 2.8 along c). The plasmon is given for light polarised along c, where the crystal conducts best. That polarisation's ε₁ first rises through zero at 0.77 eV, but with an ε₂ of 33 that is too damped to count as a plasmon. The lowest zero that is sharp, or has little loss, is the plasmon at 17.63 eV.", "Up to 8 eV, the mean ε₂ of the transitions between bands has a local peak of 11 at 5.2 eV. For light polarised along c, the ε₂ of the transitions between bands is already over 1 at 0.3 eV, the lowest energy that is looked at, so no onset is given. A clear window, in which it stays under 1 just above the plasmon, is looked for only where the plasmon lies under 5 eV.", "At 633 nm, depending on the polarisation, it reflects 56% across c and 52% along c, a contrast of 3 points by the unrounded values.", "The absorption of a small sphere of it in water has no strong, clear peak between 0.5 and 5 eV, but rises to 39 μm² per μm³ by 5 eV. The sphere's plasmon needs ε₁ near −3.5 and a small ε₂.", "From 3.04 eV to 3.79 eV, ε₁ is negative for one polarisation and positive for another, and that is the widest of several such stretches. But to count as hyperbolic it has to be larger in size than ε₂ in both, and no such range is 0.05 eV wide. Within that stretch it comes nearest at 3.46 eV, where ε is −1.4 + 10i across c and 1.7 + 12i along c."]}, "run_times": {"this_property": ["r²SCAN single point with independent-particle optics (18 atoms, 6×6×6 k-mesh, 294 bands, k·p interpolation between the k-points): 10 min on 4 vCPUs (Intel Xeon)."]}}